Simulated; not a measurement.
{"formula": "NaCa2OsO6", "space_group": "P2_1/c", "property": "electric field gradients and quadrupole couplings", "method": {"name": "r²SCAN", "program": "dft", "known_error": "These runs use the DFT code's usual PAW data, as the ground state did."}, "notes": ["The gradients are for atoms at rest. Vzz is the tensor's principal value of largest size. A coupling is the size of eQVzz/h, for the isotope's tabulated quadrupole moment Q (Stone, IAEA, INDC(NDS)-0833, 2021). A site's number counts its element's sites in the structure's order.", "Spin–orbit coupling is left out, which can move the gradients at and beside Os. In our tests it moved some heavy elements' by next to nothing, and Bi's in Bi₂Se₃ by over half.", "We haven't compared a gradient at Os with measurement, so the known error doesn't cover it.", "The gradients are those of the magnetic state, whose order, uneven filling of the orbitals or slight distortion can give a site a gradient or an asymmetry that the structure's symmetry forbids. Where it makes a site's atoms differ, the largest is given. An NQR line leaves out the hyperfine field of that order, which would split it.", "The gradient at Os depends on how its open d shell is filled, which spin–orbit coupling, left out here, can change. In our tests on four salts of Fe with nearly degenerate d orbitals, the splittings were mostly 1.6 to 3 times too large.", "The remaining notes are on the crystal's structure and ground state.", "Without a U, r²SCAN can turn an insulating oxide or halide with moments into a metal.", "The magnetic orders were compared without spin–orbit coupling, which is strong on Os, and can change which is lowest.", "r²SCAN can give a metal moments that are too large, or that the real one lacks, and can choose the wrong order."], "caution": "Some of these results are doubtful; see the notes after them.", "structure": {"cell": {"a": 5.445, "b": 5.789, "c": 9.437, "beta": 123.55}, "sites": [["Na", "2a", 0, 0, 0], ["Ca", "4e", 0.2196, 0.0708, 0.7396], ["Os", "2d", 0.5, 0, 0.5], ["O", "4e", 0.1639, 0.1708, 0.4507], ["O", "4e", 0.2772, 0.7309, 0.4306], ["O", "4e", 0.3925, 0.052, 0.2741]], "relaxed_in": "r²SCAN", "starting_structure": "a calculated one from the Alexandria database"}, "values": {"sites": {"Na": {"Vzz_1e21_V_per_m2": 0.9, "asymmetry": 0.65, "isotope": "23Na", "quadrupole_coupling_size_MHz": 2.25, "highest_NQR_line_MHz": 1.2}, "Ca": {"Vzz_1e21_V_per_m2": -2.64, "asymmetry": 0.92, "isotope": "43Ca", "quadrupole_coupling_size_MHz": 2.6, "highest_NQR_line_MHz": 0.508}, "Os": {"Vzz_1e21_V_per_m2": 19.8, "asymmetry": 0.32, "Vzz_axis": "at 13° to its shortest bond (to O)", "isotope": "189Os", "quadrupole_coupling_size_MHz": 412, "highest_NQR_line_MHz": 209}, "O1": {"Vzz_1e21_V_per_m2": 3.67, "asymmetry": 0.68, "isotope": "17O", "quadrupole_coupling_size_MHz": 2.27, "highest_NQR_line_MHz": 0.634}, "O2": {"Vzz_1e21_V_per_m2": 1.96, "asymmetry": 0.86, "isotope": "17O", "quadrupole_coupling_size_MHz": 1.21, "highest_NQR_line_MHz": 0.328}, "O3": {"Vzz_1e21_V_per_m2": 4.22, "asymmetry": 0.9, "isotope": "17O", "quadrupole_coupling_size_MHz": 2.61, "highest_NQR_line_MHz": 0.703}}}, "ground_state": {"method": "r²SCAN", "program": "dft", "energy_above_hull_meV_per_atom": 0, "magnetic_order": "ferromagnetic", "kind_of_order_is_decided_in_this_method": false}, "notes_on_the_results": {"notes": ["By Löwdin's projections in the DFT code, Os's d orbitals hold 5.47 electrons, and dxy + dx²−y² − (dxz + dyz)/2 − dz² is +0.33, with z along the axis of Vzz. These counts move charge from anions to cations, so they compare only between sites with like neighbours, and to about 0.03 electron. A positive imbalance makes Vzz more positive, but uneven p orbitals, which aren't counted, often outweigh it.", "At Na, Ca, O1, O2 and O3, a coarser mesh of k-points may change the gradient by up to a quarter, or by 0.04 × 10²¹ V/m² where it is small.", "Where the asymmetry is near 1, Vzz's sign and axis say little.", "The remaining notes are on the crystal's structure and ground state.", "The magnetic order is undecided, since the lowest states are too close to rank with confidence."]}, "run_times": {"this_property": ["r²SCAN single point with electric field gradients (20 atoms, 756 k-points, spin-polarised): 69 s on 16 vCPUs (Intel Xeon).", "r²SCAN single point with electric field gradients on a coarser k-mesh as a check (20 atoms, 360 k-points, spin-polarised): 62 s on 16 vCPUs (Intel Xeon).", "r²SCAN single point (20 atoms, 400 k-points, spin-polarised): 2.2 min on 16 vCPUs (Intel Xeon).", "Together these used 70 vCPU-minutes."]}}